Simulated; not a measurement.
{"formula": "Pd6Pt2Cu", "space_group": "C2/m", "property": "electric field gradients and quadrupole couplings", "method": {"name": "r²SCAN", "program": "our DFT code", "known_error": "These runs use's own PAW data, which differ from the ground state's."}, "notes": ["The gradients are for atoms at rest. Vzz is the tensor's principal value of largest size. A coupling is the size of eQVzz/h, for the isotope's tabulated quadrupole moment Q (Stone, IAEA, INDC(NDS)-0833, 2021). A site's number counts its element's sites in the structure's order.", "Spin–orbit coupling is left out, which can move the gradients at and beside Pt. In our tests it moved some heavy elements' by next to nothing, and Bi's in Bi₂Se₃ by over half.", "We haven't compared a gradient at Pt with measurement, so the known error doesn't cover it."], "caution": "Some of these results are doubtful; see the notes after them.", "values": {"sites": {"Pd1": {"Vzz_1e21_V_per_m2": -2.53, "asymmetry": 1.0, "isotope": "105Pd", "quadrupole_coupling_size_MHz": 40.4, "highest_NQR_line_MHz": 10.7}, "Pd2": {"Vzz_1e21_V_per_m2": 1.54, "asymmetry": 0.32, "isotope": "105Pd", "quadrupole_coupling_size_MHz": 24.6, "highest_NQR_line_MHz": 7.24}, "Pd3": {"Vzz_1e21_V_per_m2": 0.49, "asymmetry": 0.97, "isotope": "105Pd", "quadrupole_coupling_size_MHz": 7.83, "highest_NQR_line_MHz": 2.08}, "Pt": {"Vzz_1e21_V_per_m2": -1.95, "asymmetry": 0.26, "Vzz_axis": "towards a neighbouring Pd"}, "Cu": {"Vzz_1e21_V_per_m2": -0.74, "asymmetry": 0.66, "isotope": "63Cu", "quadrupole_coupling_size_MHz": 3.96, "highest_NQR_line_MHz": 2.12}}}, "structure": {"cell": {"a": 7.232, "b": 4.594, "c": 8.102, "beta": 97.93}, "sites": [["Pd", "4i", 0.0016, 0, 0.3271], ["Pd", "4i", 0.3323, 0, 0.8951], ["Pd", "4i", 0.3335, 0, 0.2208], ["Pt", "4i", 0.3319, 0, 0.5574], ["Cu", "2a", 0, 0, 0]], "relaxed_in": "r²SCAN", "starting_structure": "a calculated one from the Alexandria database"}, "ground_state": {"method": "r²SCAN", "program": "our DFT code", "energy_above_hull_meV_per_atom": 74, "magnetic_order": "none"}, "notes_on_the_results": {"notes": ["At Pt, a coarser mesh of k-points changes the gradient by 6%.", "By Löwdin's projections in our DFT code, Pt's d orbitals hold 8.95 electrons, and dxy + dx²−y² − (dxz + dyz)/2 − dz² is 0.00, with z along the axis of Vzz. These counts move charge from anions to cations, so they compare only between sites with like neighbours, and to about 0.03 electron. A positive imbalance makes Vzz more positive, but uneven p orbitals, which aren't counted, often outweigh it.", "The gradient at Pd1, Pd2, Pd3 and Pt is what is left of large parts that cancel. In our repeats of gradients over 0.3 × 10²¹ V/m² that passed our other checks, our DFT code's and VASP's sizes differed by over a quarter at 3 of 36 sites of Pd.", "At Pd1, Pd2, Pd3 and Cu, a coarser mesh of k-points may change the gradient by up to a quarter, or by 0.04 × 10²¹ V/m² where it is small.", "Where the asymmetry is near 1, Vzz's sign and axis say little."]}, "run_times": {"this_property": ["Our DFT code, r²SCAN single point with electric field gradients (9 atoms, 2,888 k-points): 1.8 min on 16 vCPUs (Intel Xeon).", "Our DFT code, r²SCAN single point with electric field gradients on a coarser k-mesh as a check (9 atoms, 1,575 k-points): 52 s on 16 vCPUs (Intel Xeon).", "Our DFT code, r²SCAN single point (9 atoms, 720 k-points): 15 s on 16 vCPUs (AMD EPYC).", "Together these used 47 vCPU-minutes."]}}